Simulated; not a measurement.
{"film": "amorphous In–Ga–Zn oxide (In:Ga:Zn = 4:1:1)", "defect": "an oxygen vacancy", "method": "Plane-wave PAW DFT in VASP 6.6.1, with the potentials In_d, Ga_d_GW, Zn, O and H, at 450 eV, in a periodic amorphous cell of about 72 metal atoms, made self-consistent at the one k-point (¼, ¼, ¼). Each run begins with a rough one in PBEsol, which in a charged cell gives a BRMIX warning, as it starts from neutral atoms. Every run is a single point at a structure that r²SCAN relaxed in our DFT code, in a cell that a learned potential had quenched. A defect's structure is a minimum from a search about one site. It needn't be the lowest there, nor its charge the stable one. The cell has one defect for about 100 O, and a uniform background cancels any charge. Its O are matched to the perfect film's by the least movement, which also names any vacant site, and a distance from the defect is from the nearest of that site and its H. r²SCAN and LAK are meta-GGAs, and HSE06 is a screened hybrid. A shift is a core electron's binding energy, as XPS sees it, less its element's mean in the perfect cell. An initial-state shift has no hole, and is that of the depth of r²SCAN's 1s level, for the metals too. A shift with the hole comes from the cost in total energy of taking an electron from one atom's O 1s, In 3d, Ga 2p or Zn 2p shell and out of the cell, while the valence electrons relax, without spin, and the atoms and the other core electrons are held. That cost less the 1s level's depth is set against its mean over eight O, or two atoms of that metal, drawn at random from the perfect cell, and the difference is added to the initial-state shift. A defect's cell is aligned with the perfect one on the levels of the half of the atoms that lie furthest from the defect. The atoms described are any hydroxyl's O, the nearest metal to any H on metal and, where electrons are trapped, the nearby metal or pair of metals whose spheres gain most s electrons in r²SCAN. Beside an H, those must also match the metals that hold the electrons in our DFT code. If that leaves no O or no metal, the most changed one is added, which is that within 4 Å whose 1s level the defect moves most, up or down. In, Ga and Zn count as bonded to O within 2.65, 2.35 and 2.5 Å, and to H within 2.45, 2.2 and 2.25, and H to O within 1.3.", "film's_making": "The film is modelled by 7 cubic, periodic and stoichiometric cells of 174 atoms, with no surface and no hydrogen of their own. A learned potential cooled each from a melt, at 10 K/ps from 1,900 to 700 K, at no pressure. 1 more of this film's cells was dropped for beginning to crystallise. r²SCAN relaxed the cells to zero pressure, though a cube keeps a shear stress of about 1 GPa, and aged them: it put a vacancy (neutral, and +2) or a proton at each O, or a hydride beside each metal atom, relaxed, undid that and relaxed again, and kept any form that was over 0.04 eV lower with no O–O or metal–metal bond. A wider search can still find lower ones. A sputtered or ALD film isn't made so, and its structure may differ.", "known_errors": "An initial-state shift can have the wrong sign beside a defect: in our first 450 or so defects, r²SCAN's hole added 0.4 to 1.0 eV at a hydroxyl, and took 0.3 to 1.0 eV from a metal with trapped electrons, 0.2 ± 0.1 from a hydride's metal and 0.1 ± 0.2 from an O beside a vacancy. Beside a charged defect that was alone, with no free carriers, the shifts would be roughly 0.2 eV higher for each positive charge and lower for each negative one, which can be 100% of them, and that isn't added. The few drawn atoms leave the zero of the shifts with a hole unsure by about 0.04 eV, or 8% of a shift of 0.5 eV. In five defects' cells, a cutoff of 600 eV or four k-points moved r²SCAN's shifts by at most 0.01 eV, or 2% of their mean size. Between gases, such shifts were within about 5% of those of PySCF with all electrons, though each metal had only two or three gases. No larger cell was tried, and no second code has repeated a film.", "lab_check": "Against hydroxyls' measured O 1s shifts in eight crystalline hydroxides and oxyhydroxides, r²SCAN's were 14% (0.16 eV) off on average, mostly too small, which passes our bar of 25%. LAK's and HSE06's were 12% off. In amorphous InGaZnO₄, ZnGa₂O₄ and ZnAl₂O₄, seven separations of O 1s from a metal's line, less the same in that metal's own oxide, were 92% (0.23 eV) off in r²SCAN, which misses that bar, though the sources themselves scatter by 0.1 to 0.3 eV. The shifts of metal–metal bonds in GaSe and InSe had the right sign and were 33% too small, but are too few for a test. No shift at a vacancy or a hydride was checked.", "series": "XPS shifts: oxygen vacancies in amorphous In–Ga–Zn oxide (In:Ga:Zn = 4:1:1)", "cell": {"name": "cell 2, site 130", "atoms_with_no_defect": "In48 Ga12 Zn12 O102", "side_Å": 13.23, "film's_density_g/cm³": 6.37}, "charge": "+2", "metals_about_the_vacant_site_in_the_perfect_film": "In3Zn", "atoms_within_4_Å_of_the_defect_or_described_below,_by_their_numbers_in_this_cell,_xyz_in_Å": "the vacant site: 0.00 0.00 0.00; In 16: -1.40 -1.75 -0.22; O 142: 2.33 -0.12 0.35; In 28: -1.61 1.53 0.81; In 37: 1.75 0.39 -1.63; O 132: 0.21 2.17 1.34; Zn 64: 1.44 -1.53 1.69; O 95: -2.73 -0.17 0.26; O 139: -0.57 -2.09 1.77; O 108: -1.61 -0.98 -2.16; O 112: -1.53 2.05 -1.38; O 168: 0.92 -0.37 3.14; O 147: -0.24 -3.33 -0.92; O 72: 2.01 -1.66 -2.32; O 128: 2.64 2.21 -0.70; O 97: -2.13 0.51 2.80; O 155: 0.80 1.27 -3.27; Ga 54: 1.55 -3.07 -1.16; O 131: 2.43 -2.70 0.40; In 9: 1.07 3.55 0.08; In 26: -2.99 0.64 -2.12; In 20: 1.29 1.61 3.17; Ga 51: 3.54 1.32 0.85; In 0: -0.92 -0.98 3.74", "about_this_form": ["The film doesn't go back once this defect is undone, so its changes include a lasting rearrangement."], "atoms": [{"line": "O 1s of atom 95", "is": "the most changed O within 4 Å", "neighbours_(and_how_many_O_each_metal_has)": "In at 2.10 Å (5 O), In at 2.12 Å (5 O), In at 2.12 Å (5 O), In at 2.52 Å (6 O)", "from_the_defect_Å": 2.74, "in_the_perfect_film": "In at 2.08 Å (5 O), In at 2.16 Å (6 O), In at 2.17 Å (6 O), In at 2.50 Å (6 O)", "moved_from_there_Å": 0.19, "initial-state_shift_in_r²SCAN_eV": 0.49, "of_which_the_change_from_the_perfect_film_eV": 0.58, "shift_with_the_hole_eV": {"r²SCAN": 0.19, "LAK": 0.18, "HSE06": 0.22}}, {"line": "In 3d of atom 16", "is": "the most changed metal within 4 Å", "neighbours": "O at 2.08, 2.08, 2.10, 2.12 and 2.19 Å; nearest metal Ga at 3.01 Å", "from_the_defect_Å": 2.25, "in_the_perfect_film": "O at 2.11, 2.13, 2.13, 2.14, 2.16 and 2.29 Å; nearest metal Ga at 3.04 Å", "moved_from_there_Å": 0.14, "initial-state_shift_in_r²SCAN_eV": -0.01, "of_which_the_change_from_the_perfect_film_eV": 0.64, "shift_with_the_hole_eV": {"r²SCAN": -0.02, "LAK": -0.03, "HSE06": 0.02}}], "other_atoms_within_4_Å": {"columns": "the atom (and its neighbours), its distance from the defect in Å, its initial-state shift in r²SCAN, and the change in that from the perfect film, in eV", "rows": ["O 142 (InGaZn2) 2.36 0.13 0.45", "In 28 (5 O, was 6 O) 2.36 0.05 0.01", "In 37 (5 O, was 6 O) 2.42 0.54 0.51", "O 132 (In3, was In3Zn) 2.56 0.04 -0.19", "Zn 64 (5 O) 2.70 0.00 0.40", "O 139 (In3Zn) 2.80 0.37 0.57", "O 108 (In3) 2.87 -0.45 0.22", "O 112 (In3, was In3Ga) 2.91 -0.22 -0.52", "O 168 (In2Zn) 3.29 -0.31 0.02", "O 147 (InGa2) 3.46 -0.20 0.13", "O 72 (In2GaZn) 3.49 0.48 0.12", "O 128 (In3Ga) 3.51 0.21 0.18", "O 97 (In4) 3.56 0.16 -0.02", "O 155 (In3) 3.60 0.10 0.10", "Ga 54 (4 O) 3.63 -0.25 0.05", "O 131 (InGaZn2) 3.65 0.17 0.22", "In 9 (5 O) 3.71 0.05 -0.05", "In 26 (6 O) 3.72 -0.24 -0.04", "In 20 (5 O) 3.78 -0.38 -0.09", "Ga 51 (5 O) 3.87 0.17 0.04", "In 0 (6 O) 3.98 -0.03 0.09"]}, "initial-state_shifts_in_r²SCAN_of_the_cell's_101_O": {"mean_change_from_the_perfect_film_of_the_13_within_4_Å_eV": 0.14, "greatest_eV": {"here": 0.9, "at_the_same_sites_in_the_perfect_film": 0.87}, "number_over_+0.8_eV": {"here": 3, "at_the_same_sites_in_the_perfect_film": 1}}, "rough_addition_to_the_shifts_beside_the_defect_if_it_were_alone,_with_no_background_or_free_carriers,_as_a_point_charge_in_the_film's_calculated_static_permittivity_eV": 0.36, "mean_seconds_for_one_hole_on_16_vCPUs,_with_the_last_two_starting_from_r²SCAN's_orbitals": {"the start in PBEsol": 262, "r²SCAN": 428, "LAK": 510, "HSE06": 2384}, "run_times": ["r²SCAN ground state, with core levels and field gradients, in VASP, 2 runs (173 to 174 atoms): 672 to 924 s each on 16 vCPUs (AMD EPYC, Intel Xeon).", "single points with a core hole in r²SCAN, then LAK, then HSE06, in VASP, 2 runs (173 atoms): 2,507 to 4,664 s each on 16 vCPUs (AMD EPYC, Intel Xeon).", "LAK ground state, with core levels and field gradients, in VASP (173 atoms): 1,179 s on 16 vCPUs (AMD EPYC).", "HSE06 ground state, with core levels and field gradients, in VASP (173 atoms): 2,671 s on 16 vCPUs (Intel Xeon)."]}